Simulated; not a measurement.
{"formula": "GaAs", "space_group": "F-43m", "property": "a dopant's or impurity's charge states, levels and formation energy", "of": {"defect": "interstitial Co"}, "series": ["Guests between the atoms in GaAs (F-43m)", "Co between the atoms in different crystals"], "results": {"r²SCAN": {"method": {"name": "r²SCAN supercell at one k-point, searched from several starting structures in PBEsol, corrected for its size, and set against HSE06's band edges, with the energies of the states that are stable or nearly so from a larger supercell of 128 atoms at four k-points", "program": "VASP 6.6.1 for the supercells and the alignment of the band edges, and our DFT code for the host's permittivities, gap in HSE06 and competing phases, with our own scripts for the search, the relaxations and the size correction", "known_error": "As it's run here, against 10 measured levels of interstitials (all in Si or Ge), this method was 0.08 eV off on average, or 7% of the gap (18% at worst), where guessing mid-gap is 27% off. Any that it didn't find in the gap (2) count as at its edge. That passed our mark. The tests of the method as it's run here weren't blind: the calculation, and our rules for which values count, were refined after results on those cases had been seen, though nothing was fitted to them. Formation energies were checked only for 8 interstitial 3d metals in Si, and were 0.43 eV (16%) from measured ones on average, and mostly too low.", "formation_energies": "They are VASP's, all lowered by 0.03 eV, which is our DFT code's difference from it on single points at a charge of +1, each with its own elements. That is because VASP's PAW files here are lighter."}, "values": {"host_band_gap_in_HSE06_eV": 1.36, "stable_charges": [1, 0], "further_charges_may_be_stable": true, "transition_levels": [{"charges": "+1/0", "above_valence_band_eV": null, "below_conduction_band_eV": null}], "formation_energy_with_fermi_level_at_valence_band_top_eV": {"+2": 1.79, "+1": 1.24, "0": null, "-1": 4.23}, "formation_energy_with_fermi_level_in_mid_gap_eV": 1.92, "growth_for_these_energies": {"favours_the_defect": "most", "chemical_potentials_from_elements_at_0_K_eV": {"Co": -0.02}, "in_equilibrium_with": ["solid Co₂₄Ga (structure from our own calculations)", "solid CoAs₂ from the Materials Project"]}, "unpaired_electrons": {"+1": 2}}, "bader_charges": {"method": "Bader's partition of r²SCAN's density in our DFT code, on VASP's structures and spins, in units of e. They are usually much smaller than formal charges.", "by_the_cell's_charge": {"+1": {"guest": 0.43, "nearest_neighbours": [{"element": "Ga", "count": 4, "mean_charge": 0.71, "in_the_perfect_crystal": 0.77}, {"element": "As", "count": 6, "mean_charge": -0.77, "in_the_perfect_crystal": -0.77}]}}}, "second_code": {"method": "Our DFT code repeated the stable states in r²SCAN as single points on VASP's structures and spins, with its own PAW files and its own energies of the elements. It then searched each for a lower electronic state, with the spin free and the atoms held. The structures, the band edges, any change in a larger supercell and any hydrogen-like estimate are taken from the first calculation, so those aren't checked.", "formation_energy_from_the_elements_in_mid_gap": {"VASP_eV": 1.93, "dft_eV": 1.9, "difference_as_percent": -1.6}, "search_by_charge": {"+1": "It found no state more than 0.05 eV lower."}}}, "HSE06": {"method": {"name": "HSE06 supercell at one k-point, with the atoms relaxed from where r²SCAN left them after a search in PBEsol, and corrected for its size, with r²SCAN's changes of energy in a larger supercell of 128 atoms at four k-points", "program": "Our DFT code, after the semilocal runs in VASP 6.6.1, with our own scripts for the search, the relaxations and the size correction", "known_error": "As it's run here, against 9 measured levels of interstitials (all in Si or Ge), this method was 0.13 eV off on average, or 12% of the gap (28% at worst), where guessing mid-gap is 26% off. Any that it didn't find in the gap (2) count as at its edge. That missed our pass mark, since it lacked over a fifth of the levels. It gave no value for 1 more. The tests of the method as it's run here weren't blind: the calculation, and our rules for which values count, were refined after results on those cases had been seen, though nothing was fitted to them."}, "values": {"host_band_gap_eV": 1.36, "stable_charges": [1, 0], "further_charges_may_be_stable": true, "transition_levels": [{"charges": "+1/0", "above_valence_band_eV": null, "below_conduction_band_eV": null}]}}, "DD-RSH-CAM": {"method": {"name": "DD-RSH-CAM supercell at one k-point, with the atoms relaxed from where r²SCAN left them after a search in PBEsol, and also from where the other hybrid did, and corrected for its size, with r²SCAN's changes of energy in a larger supercell of 128 atoms at four k-points", "program": "Our DFT code, after the semilocal runs in VASP 6.6.1, with our own scripts for the search, the relaxations and the size correction", "known_error": "As it's run here, against 9 measured levels of interstitials (all in Si or Ge), this method was 0.23 eV off on average, or 20% of the gap (54% at worst), and mostly too high, where guessing mid-gap is 26% off. Any that it didn't find in the gap (2) count as at its edge. That missed our pass mark, since it lacked over a fifth of the levels. It gave no value for 1 more. The tests of the method as it's run here weren't blind: the calculation, and our rules for which values count, were refined after results on those cases had been seen, though nothing was fitted to them."}, "values": {"host_band_gap_eV": 1.57, "stable_charges": [2, 1, 0], "further_charges_may_be_stable": true, "transition_levels": [{"charges": "+2/+1", "above_valence_band_eV": 0.28, "below_conduction_band_eV": 1.29}, {"charges": "+1/0", "above_valence_band_eV": null, "below_conduction_band_eV": null}], "capture_of_a_carrier": {"charge_before": 2, "captures": "electron", "zero_phonon_line_eV": 1.29, "relaxation_energy_eV": 0.41, "mean_phonon_energy_meV": null, "huang_rhys_factor": null, "classical_barrier_to_nonradiative_capture_eV": null, "emission_peak_if_radiative_eV": 0.88, "emission_width_at_300_K_eV": null}}}}, "agreement": "The functionals r²SCAN, HSE06 and DD-RSH-CAM agree that this defect can turn positive (a donor level), but not on its charges: in r²SCAN and HSE06 it is stable at a charge of +1 and 0; in DD-RSH-CAM at +2, +1 and 0. A level counts here however deep it is, and needn't dope the crystal. Further charges may be stable in each. No level has a value in two of them. Levels that aren't settled in r²SCAN, HSE06 and DD-RSH-CAM are left out of this comparison, and may differ more. These results aren't independent: the hybrids start from r²SCAN's structures and spins, or from each other's, and try no other charge, and r²SCAN takes HSE06's band edges.", "formation_energy_from_the_elements_in_mid_gap": {"about": "The guest comes from its element at 0 K, and any atom that it replaces returns to its own, so no compound limits their chemical potentials. The Fermi level is in the middle of HSE06's gap, and each method has its own lowest charge there. The elements have r²SCAN's structures and magnetic orders in each method, but for weak moments and moves worth under 0.05 eV, and any change that r²SCAN found in a larger supercell is added in each. Unless it's noted otherwise, the r²SCAN and rev-vdW-DF2 values are VASP's, shifted by our DFT code's difference from it on single points in r²SCAN. The HSE06 value comes from the same code and supercells as its levels, with no dispersion forces. The rev-vdW-DF2 value comes from single points in VASP on r²SCAN's structures and spins, at each charge within 0.5 eV of the lowest in r²SCAN. HSE06's and rev-vdW-DF2's formation energies haven't been checked against measurements.", "r²SCAN": {"program": "VASP, shifted towards our DFT code", "charge": 1, "energy_eV": 1.9}, "HSE06": {"no_value": "It isn't settled in this method."}, "rev-vdW-DF2": {"program": "VASP, shifted towards our DFT code", "charge": 1, "energy_eV": 2.29}, "agreement": {"on_the_sign": "they agree", "spread_eV": 0.39, "spread_as_percent_of_the_mean_size": 19}}, "explaining_quantities": {"about": "These are for the first supercell, and the charges that came out stable, except those whose energy is only an estimate. Each functional relaxes from the last one's structure, and stops once it's predicted to gain under 8 meV more (16 in r²SCAN, after its first step), so distances may be a few hundredths of an Å off its own minimum, or still the last one's. One k-point can split bonds that should be equal, by as much as 6% for a soft centre in a narrow gap, and so a splitting of that size doesn't show a real distortion. A guest's move off its site may be false too. Orbitals are Kohn–Sham ones at the supercell's one k-point, which misses the band edges, and count from that functional's own valence-band top with no correction for the cell's charge, so they aren't transition levels. The nearest atoms needn't all be bonded.", "host_band_edges_on_r²SCAN's_structure_with_the_mean_potentials_aligned": {"r²SCAN": {"valence_band_top_eV": 0.0, "conduction_band_bottom_eV": 0.93}, "HSE06": {"valence_band_top_eV": -0.17, "conduction_band_bottom_eV": 1.19}}, "host_static_permittivity_in_r²SCAN_principal_values": [13.6, 13.6, 13.6], "r²SCAN": {"moments_and_shares": "within VASP's atomic spheres", "by_charge": {"+1": {"nearest_atoms_Å": {"Ga": [2.52, 2.53, 2.56, 2.56], "As": [2.82, 2.83, 2.83, 2.83, 2.84, 2.88]}, "largest_move_of_a_host_atom_Å": 0.09, "the_cell's_moment_μB": 2, "moment_on_the_guest_μB": 1.82, "highest_filled_orbital": {"eV": -0.14, "percent_on_the_guest": 2}, "lowest_empty_orbital": {"eV": 1.59, "percent_on_the_guest": 55}}}}, "HSE06": {"moments_and_shares": "Hirshfeld's and Voronoi's, in our DFT code", "by_charge": {"+1": {"is_settled": false, "nearest_atoms_Å": {"Ga": [2.54, 2.55, 2.57, 2.58], "As": [2.81, 2.82, 2.83, 2.83, 2.83, 2.86]}, "largest_move_of_a_host_atom_Å": 0.11, "the_cell's_moment_μB": 2, "moment_on_the_guest_μB": 1.86, "highest_filled_orbital": {"eV": -0.22, "percent_on_the_guest": 1}, "lowest_empty_orbital": {"eV": 2.08, "percent_on_the_guest": 14}}}}, "DD-RSH-CAM": {"moments_and_shares": "Hirshfeld's and Voronoi's, in our DFT code", "by_charge": {"+2": {"nearest_atoms_Å": {"As": [2.51, 2.51, 2.52, 2.52], "Ga": [2.92, 2.92, 2.93, 2.94, 2.94, 2.94]}, "largest_move_of_a_host_atom_Å": 0.11, "the_cell's_moment_μB": 3, "moment_on_the_guest_μB": 2.71, "highest_filled_orbital": {"eV": -0.24, "percent_on_the_guest": 0}, "lowest_empty_orbital": {"eV": 1.83, "percent_on_the_guest": 16}}, "+1": {"nearest_atoms_Å": {"Ga": [2.56, 2.57, 2.58, 2.59], "As": [2.82, 2.82, 2.83, 2.83, 2.83, 2.86]}, "largest_move_of_a_host_atom_Å": 0.12, "the_cell's_moment_μB": 2, "moment_on_the_guest_μB": 1.96, "highest_filled_orbital": {"eV": -0.21, "percent_on_the_guest": 1}, "lowest_empty_orbital": {"eV": 2.13, "percent_on_the_guest": 13}}}}}, "structure": {"host": {"relaxed_in": "r²SCAN", "relaxed_by": "our DFT code", "cell": {"a": 5.668}, "sites": [["Ga", "4a", 0, 0, 0], ["As", "4c", 0.25, 0.25, 0.25]], "starting_structure": "a measured one from the Crystallography Open Database"}, "defect_in_r²SCAN": {"supercell_vectors_Å": [[-8.502, 0.0, 8.502], [0.0, 8.502, 8.502], [-8.502, 8.502, 0.0]], "the_16_nearest_atoms_from_the_guest_by_charge_Å": {"+1": [["Ga", -1.45, 1.46, -1.46], ["Ga", 1.47, 1.46, 1.46], ["Ga", -1.46, -1.5, 1.47], ["Ga", 1.47, -1.5, -1.47], ["As", -2.82, -0.02, 0.01], ["As", 0.01, -0.02, -2.83], ["As", 0.01, 2.83, 0.0], ["As", 2.83, -0.02, 0.0], ["As", 0.01, -0.02, 2.84], ["As", 0.01, -2.88, 0.0], ["Ga", -4.24, 1.41, 1.44], ["Ga", -1.43, 1.41, 4.25], ["Ga", -1.43, 4.24, 1.43], ["Ga", 4.25, 1.4, -1.43], ["Ga", 1.44, 1.41, -4.25], ["Ga", -4.24, -1.45, -1.43]]}}}, "notes": {"on all the methods": ["Charges from +3 to −1 were calculated, in a supercell of 54 atoms whose images lie 12.0 Å apart. There, at one mean-value k-point, away from Γ, VASP relaxed 81 defect structures with PBEsol, and then, with r²SCAN, the best at each charge that the defect held. A relaxation stops, often at its first step in the second functional, once it is predicted to gain under 4 meV more in the first or 8 meV in the second (16 after its first step), and that gain is counted. One that runs out of steps may have up to 50 meV left. The size correction (after Kumagai and Oba) uses a static permittivity of 13.6. Of the structures in PBEsol, 36 began from random places, at charges of +1, 0 and −1. Where PBEsol left other forms near the best there, the lowest few were relaxed in r²SCAN too. Last, seven in PBEsol began from the best structure of a nearby charge. That stage, with its finds carried to nearby charges, lowered the first supercell's own state by 0.21 eV at 0 and 0.11 eV at −1. Since the first supercell's size can decide between close structures, one more of them, at a charge of 0, was relaxed in r²SCAN in a larger one too. No clearly lower state came of that.", "Only its likeliest places and some random ones were calculated, so a lower one may have been missed.", "A guest that takes a host atom's site, and leaves that atom between the others, can count as this defect too, but the search often misses such forms. The values aren't compared with those of the two as separate defects, which may cost less.", "Only the nearest neighbours are listed, so longer bonds may be left out.", "Every value leaves out spin–orbit coupling, which in r²SCAN narrows the host's gap by 0.11 eV (11%).", "The host was relaxed with its symmetry kept. On a coarser k-mesh that both codes took, VASP's gap with the supercell's PAW files differs from our DFT code's in HSE06 by −0.016 eV (−1.2%), and in DD-RSH-CAM by −0.075 eV (−4.7%). The conduction-band bottom is set by our DFT code's gap, so depths below it from VASP's cells would change by as much against VASP's own.", "DD-RSH-CAM's share of exact exchange comes from the electronic permittivity in r²SCAN, and wasn't made self-consistent. Fitted to the screening in the random-phase approximation on r²SCAN's bands, its inverse range is 1.20 Å⁻¹.", "The search can still miss a lower structure. In 91 settled defects of a random sample, twelve further random starting structures at each charge that they held lowered the least energy at some Fermi level by over 0.1 eV in 11, in r²SCAN's first supercell. The median of those falls was 0.4 eV (17% of the gap), and the largest 1.9 eV. Counting unstable charges too, 27 of 424 states fell by over 0.1 eV. This record's values include no such further random structures.", "At a charge of 0 and −1, the stage with random starts replaced the search's earlier state, for a gain of under 0.5 eV. That earlier state may not have gone on to any larger supercell or hybrid, where it could be the lower. ", "To scale any error here, 0.1 eV is 7.4% of this crystal's gap in HSE06. The tests and other runs of ours that the methods' notes cite mostly used earlier builds of the programs."], "on r²SCAN": ["Aligned by the mean electrostatic potential, HSE06's valence-band top lies 0.17 eV below r²SCAN's, and its conduction-band bottom 0.25 eV above r²SCAN's, whose gap is 0.93 eV with the supercell's settings. Unless it is said below, a deep level stays put while those edges move, so its depth changes by that edge's shift.", "With r²SCAN, VASP also relaxed the states that are stable or nearly so in a larger supercell, of 128 atoms whose images lie 16.0 Å apart, and corrected them likewise. That changed their energies by 0.00 eV at +1, +0.11 eV at 0 and +0.11 eV at −1. In that cell they and the perfect crystal were last relaxed with four k-points in place of one, which by itself changed their energies by up to 0.09 eV. The results include those changes, while the structures are the first cell's. Any other charge takes the change of the nearest one that was repeated. Counting from the valence-band top, the first cell alone gave (+1/0) at 1.33 eV.", "The level (+1/0) isn't given: a further electron may well be held like the one before it, but this method can't show how deeply. It isn't known whether the defect can turn negative.", "At a charge of +1, with two unpaired electrons and 93% of the atoms' spin on one Co, it has 4 Ga at 2.52 to 2.56 Å and 6 As at 2.82 to 2.88 Å.", "At a charge of −1 it or the atoms near it can rearrange, but the best such structure that was found misses being stable by 0.28 eV where it comes nearest: it has 3 As at 2.35 to 2.39 Å and 3 Ga at 2.37 to 2.46 Å.", "From its element at 0 K, whatever else that would form, it costs 0.02 eV less.", "Where Co has a partly filled d or f shell, its levels are less sure, since r²SCAN misplaces such a shell. At a charge of +3 a state with two unpaired electrons lay lowest in PBEsol, but had some of its charge in a band. So the one that was kept, with four unpaired electrons, may be an excited state, and that charge more stable than it seems.", "These further numbers aren't settled. By r²SCAN's own states, at +3, +2, +1, 0 and −1, (+1/0) lies 0.08 eV inside the conduction band.", "These numbers aren't settled, and are only for information. With the Fermi level at the valence-band top, the formation energy came out at 2.59 eV or less at a charge of 0. A bound isn't a run's energy, but that of the next charge with a weakly bound carrier added.", "No formation energy is given at a charge of +3, where the spin that lay lowest in PBEsol had some of its charge in a band, so that the one that was kept may be an excited state.", "At a charge of +2, where it isn't stable, the last carriers may be the band's own, which only so small a cell holds near the defect.", "The chemical potentials rest on energies at 0 K in r²SCAN, by our DFT code, of the elements, the host and any competing phases, each relaxed within its symmetry and searched for lower magnetic states in small cells. Those phases were picked from lists of known and predicted crystals by earlier calculations and learned potentials' estimates, so one may have been missed. Unmeasured cells that seem to be only the host with a little of the guest weren't counted.", "The potentials depend on a compound of which our lists have no measured structure. If it isn't really so stable, the defect would usually cost less."], "on HSE06": ["Our DFT code then relaxed the perfect cell and six of the defect's structures in HSE06, on the same lattice. The perfect cell's atoms hardly moved. The valence-band top is the perfect cell's highest level, moved by HSE06's step from its k-point to the true top, and the gap of 1.4 eV is HSE06's by our DFT code.", "At each structure's end our DFT code searched for a lower electronic state, with the net spin free. The atoms were held in that search, so it can miss a state that is lower only once they have moved. For the states that count it found none more than 0.03 eV lower.", "With r²SCAN, VASP also relaxed the states that are stable or nearly so in a larger supercell, of 128 atoms whose images lie 16.0 Å apart, and corrected them likewise. That changed their energies by 0.00 eV at +1, +0.11 eV at 0 and +0.11 eV at −1. In that cell they and the perfect crystal were last relaxed with four k-points in place of one, which by itself changed their energies by up to 0.09 eV. HSE06 wasn't run in that cell, and its energies at those charges are given the same changes. Any other charge takes the change of the nearest one that was repeated.", "As the Fermi level rises through the gap, the defect's charge goes from +1 to 0. (+1/0) isn't settled: at a charge of 0, a further electron may well be held like the one before it, but this method can't show by how much. It isn't known whether the defect can turn negative.", "Counting from the valence-band top, the study from r²SCAN's energies, in the same gap, has (+1/0) not settled.", "At a charge of +1, with two unpaired electrons and 93% of the atoms' spin on one Co, it has 4 Ga at 2.54 to 2.58 Å and 6 As at 2.81 to 2.86 Å.", "In HSE06 some of the charge is in a band at a charge of +3, so that state is left out.", "The defect's own relaxation in HSE06 gained 0.04 eV at +2, 0.01 eV at +1, 0.16 eV at 0 and 0.02 eV at −1.", "Where Co has a partly filled d or f shell, its levels are less sure, since its starting structures and spins come from semilocal functionals, and a hybrid too can misplace such a shell.", "These further numbers aren't settled. By HSE06's own states, at +3, +2, +1, 0 and −1, (+1/0) lies 0.41 eV inside the conduction band."], "on DD-RSH-CAM": ["Our DFT code then relaxed the perfect cell and seven of the defect's structures in DD-RSH-CAM, on the same lattice. The perfect cell's atoms hardly moved. The valence-band top is the perfect cell's highest level, moved by DD-RSH-CAM's step from its k-point to the true top, and the gap of 1.6 eV is DD-RSH-CAM's by our DFT code. DD-RSH-CAM's share of exact exchange falls from 100% at short range to 9% at long range, which is the inverse of the crystal's electronic permittivity, and is half way between at 0.4 Å.", "At each structure's end our DFT code searched for a lower electronic state, with the net spin free. The atoms were held in that search, so it can miss a state that is lower only once they have moved. At a charge of −1 the state that counts is that search's, with opposed moments and no net spin, and lies 1.71 eV below the state with no net spin from which the search began, which is part of its gain on relaxing.", "At a charge of 0 the defect was also relaxed from the structure and spin that it has in HSE06, which gave no clearly lower state that it holds tightly.", "With r²SCAN, VASP also relaxed the states that are stable or nearly so in a larger supercell, of 128 atoms whose images lie 16.0 Å apart, and corrected them likewise. That changed their energies by 0.00 eV at +1, +0.11 eV at 0 and +0.11 eV at −1. In that cell they and the perfect crystal were last relaxed with four k-points in place of one, which by itself changed their energies by up to 0.09 eV. DD-RSH-CAM wasn't run in that cell, and its energies at those charges are given the same changes. Any other charge takes the change of the nearest one that was repeated.", "As the Fermi level rises through the gap, the defect's charge goes from +2 to +1, then 0. (+2/+1) lies 0.28 eV above the valence-band top and 1.29 eV below the conduction-band bottom. (+1/0) isn't settled: at a charge of 0, a further electron may well be held like the one before it, but this method can't show by how much. It isn't known whether the defect can turn negative.", "Counting from the valence-band top, the study from r²SCAN's energies, in HSE06's gap of 1.4 eV, has (+1/0) not settled.", "At a charge of +2, with three unpaired electrons and 90% of the atoms' spin on one Co, it has 4 As at 2.51 Å and 6 Ga at 2.93 Å. At a charge of +1, with two unpaired electrons and 97% of the atoms' spin on one Co, it has 4 Ga at 2.56 to 2.59 Å and 6 As at 2.82 to 2.86 Å.", "In DD-RSH-CAM some of the charge is in a band at a charge of +3, so that state is left out.", "The defect's own relaxation in DD-RSH-CAM gained 0.14 eV at +2, 0.02 eV at +1, 0.13 eV at 0 and 1.82 eV at −1.", "At a charge of +2 the defect can capture an electron from the conduction-band bottom, which frees 1.29 eV. The atoms then rearrange, by 18.8 amu^½ Å in mass-weighted distance, and give 0.41 eV to phonons, so the emission peaks at 0.88 eV. An atom moves by 1.5 Å or more, even to the nearest copy of the final structure. Any error in DD-RSH-CAM's gap passes into these energies. So this capture's relaxation probably includes a step from one well to another, which one pair of parabolas doesn't describe, and no phonon energy, Huang–Rhys factor, barrier or width is given. This isn't the light of a transition within Co's own d or f shells, which wasn't calculated. This hybrid's light, as it's calculated here, wasn't checked against measurement. This capture's relaxation rests on one k-point in the first supercell, and has no usable check on more. ", "Where Co has a partly filled d or f shell, its levels are less sure, since its starting structures and spins come from semilocal functionals, and a hybrid too can misplace such a shell. That near the valence-band top, and at so high a charge, (+2/+1) may not lie in the gap at all, given the error of the correction for the cell's size.", "These further numbers aren't settled. By DD-RSH-CAM's own states, at +3, +2, +1, 0 and −1, (+1/0) lies 0.96 eV inside the conduction band."]}, "run_times": ["HSE06 single point, with a search for lower states, in our DFT code (54 atoms): 215 s on 8 vCPUs (AMD EPYC).", "HSE06 relaxation, with a search for lower states, in our DFT code (54 atoms): 106 s on 8 vCPUs (AMD EPYC).", "HSE06 band edges of the host in our DFT code (2 atoms): 6 s on 16 vCPUs (AMD EPYC).", "HSE06 relaxation, with a search for lower states, in our DFT code, 6 runs (55 atoms): 28 to 75 s each on one H200.", "DD-RSH-CAM single point, with a search for lower states, in our DFT code (54 atoms): 335 s on 8 vCPUs (AMD EPYC).", "DD-RSH-CAM relaxation, with a search for lower states, in our DFT code, 2 runs (54 to 55 atoms): 195 to 1,320 s each on 8 vCPUs (AMD EPYC).", "DD-RSH-CAM band edges of the host in our DFT code (2 atoms): 8 s on 16 vCPUs (AMD EPYC).", "DD-RSH-CAM relaxation, with a search for lower states, in our DFT code, 7 runs (55 atoms): 35 to 156 s each on one H200.", "DD-RSH-CAM single point, with a search for lower states, in our DFT code (55 atoms): 46 s on one H200.", "HSE06 single point of a reference in our DFT code (2 atoms): 239 s on 8 vCPUs (AMD EPYC).", "r²SCAN single point, with a search for lower states, in our DFT code, 2 runs (54 to 55 atoms): 45 to 72 s each on 8 vCPUs (AMD EPYC).", "r²SCAN single point of a reference in our DFT code (2 atoms): 28 s on 8 vCPUs (AMD EPYC)."]}